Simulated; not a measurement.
{"formula": "C8H7Cl4N2O2", "space_group": "P2_1/m", "property": "optical response and colour of a metal", "method": {"name": "r²SCAN+rVV10", "program": "dft", "known_error": "In our tests on 21 metals, its reflectance near 633 nm missed the measured one by 4 percentage points in the median, but by 19 to 28 in copper, TiN and AuAl₂, and in an earlier test by 38 in VN."}, "notes": ["The spectrum is that of independent particles, without local fields or spin–orbit coupling. The free electrons' damping isn't calculated, but taken as 0.1 eV. The transitions between bands are smeared by 0.1 eV, and their lifetimes, which would smooth peaks and dips, are left out.", "A reflectance is a flat surface's at normal incidence, and the colour is that of its mirror reflection in daylight. They and ε are means over polarisations. The film is free-standing and has that mean ε, and the sunlight is AM1.5G. The sphere is far smaller than the wavelength, and a value for a range is a mean over photon energy.", "The lowest plasmon is taken as the first energy at which ε₁ rises through zero with an ε₂ under 2, or under 5 if that zero is sharp. The strongest peak of energy loss can lie far higher."], "caution": "Some of these results are doubtful; see the notes after them.", "values": {"unscreened_plasma_energy_of_free_electrons_eV": 1.12, "least_unscreened_plasma_energy_over_polarisations_eV": 0.06, "polarisation_of_plasmon_and_onset": "in the direction in which the crystal conducts best", "lowest_plasmon_eV": 1.09, "interband_onset_eV": 3.84, "width_of_clear_window_above_plasmon_eV": 2.75, "reflectance_percent": {"450 nm": 15, "550 nm": 13, "633 nm": 11, "650 nm": 10}, "permittivity_at_633_nm": {"ε1": 4.0, "ε2": 0.03}, "interband_ε2": {"0.5 eV": 0.0, "0.75 eV": 0.0, "1 eV": 0.0, "1.25 eV": 0.0, "1.5 eV": 0.0, "2 eV": 0.01, "3 eV": 3.3, "5 eV": 1.7}, "colour_CIELAB": {"L*": 42, "a*": -3, "b*": -7, "C*": 8}, "sunlight_absorbed_by_an_opaque_piece_percent": 85, "daylight_through_a_10_nm_film_percent": 93, "width_of_hyperbolic_range_eV": 0.74, "absorption_of_a_small_sphere_in_water_um2_per_um3": {"400 to 700 nm": 3.9, "700 to 1350 nm": 0.61}, "mean_interband_ε2_from_800_to_2500_nm": 0.0}, "structure": {"cell": {"a": 3.723, "b": 16.457, "c": 8.769, "beta": 101.12}, "sites": [["C", "2e", 0.2095, 0.25, 0.2283], ["C", "2e", 0.2929, 0.25, 0.075], ["C", "4f", 0.2943, 0.5734, 0.5171], ["C", "4f", 0.3354, 0.5431, 0.3663], ["C", "4f", 0.4728, 0.5265, 0.6502], ["H", "2e", 0.3954, 0.25, 0.7463], ["H", "2e", 0.4672, 0.25, 0.3126], ["H", "2e", 0.5942, 0.25, 0.589], ["H", "4f", 0.0547, 0.1956, 0.2462], ["H", "4f", 0.2017, 0.1988, 0.5826], ["O", "4f", 0.1155, 0.6367, 0.5327], ["N", "2e", 0.3515, 0.25, 0.626], ["N", "2e", 0.3681, 0.25, 0.9534], ["Cl", "4f", 0.135, 0.6001, 0.2089], ["Cl", "4f", 0.4349, 0.5625, 0.8294]], "relaxed_in": "r²SCAN+rVV10", "starting_structure": "a measured one from the Crystallography Open Database"}, "ground_state": {"method": "r²SCAN+rVV10", "program": "dft", "energy_above_hull_meV_per_atom": 259, "magnetic_order": "none"}, "notes_on_the_results": {"notes": ["The free electrons' plasma energy is 1.12 eV (1.9 along a, 0.2 along b and 0.1 perpendicular to the ab plane). The plasmon is given for light polarised in the direction in which the crystal conducts best. With the transitions between bands, the lowest plasmon lies at 1.09 eV, where that polarisation's ε₁ rises through zero and ε₂, with the free electrons' part, is 0.28.", "Up to 8 eV, the mean ε₂ of the transitions between bands has 5 peaks, of which the lowest in energy and the most prominent are 3.7 at 3.1 eV, 3.0 at 4.1 eV, 1.9 at 5.0 eV and 1.9 at 6.8 eV. For light polarised in the direction in which the crystal conducts best, the ε₂ of the transitions between bands first reaches 1 at 3.84 eV. It stays under 1 from the plasmon up to 3.84 eV, which is a clear window of 2.75 eV.", "At 633 nm, by axis, ε is 2.3 + 0.05i nearly perpendicular to the bc plane, 4.5 + 0.03i at 4° from c and 5.1 + 0.01i along b. Depending on the polarisation, the reflectance runs from 4 to 15%, a contrast of 11 points.", "Between 0.5 and 5 eV, a small sphere of it in water absorbs with its most prominent peak at 0.75 eV, where its cross-section for each volume is 31 μm² per μm³ and ε is −3.4 + 0.86i for the polarisation that absorbs most. The sphere's plasmon needs ε₁ near −3.5 and a small ε₂.", "From 0.3 eV, the lowest energy that is looked at, to 1.04 eV the crystal is hyperbolic: ε₁ is negative for one polarisation and positive for another, and in both larger in size than ε₂. The loss matters least at 0.64 eV, where ε is −5.8 + 1.4i along a and 4.1 + 0.00i perpendicular to the ab plane. Its upper end is set by the negative ε₁, and just beyond it ε is −0.28 + 0.32i at 3° from a.", "Its free electrons move almost only along one direction. Such a metal often opens a gap by a Peierls distortion, which needs a larger cell or less symmetry than the relaxation allows.", "The remaining notes are on the crystal's structure and ground state.", "The ground state's Fermi level lies about 0.7 eV above a gap of about 0.6 eV, with 2 electrons between them for every 46 atoms, and about 0.7 eV below a gap of about 2.0 eV, with 2 holes between them for every 46 atoms."]}, "run_times": {"this_property": ["r²SCAN+rVV10 single point with independent-particle optics (46 atoms, 120 k-points, 260 bands, k·p interpolation between the k-points): 99 s on 16 vCPUs (Intel Xeon)."]}}